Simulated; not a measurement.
{"formula": "TlMnPuS3", "space_group": "P2_1/m", "property": "relaxed structure and formation energy", "method": {"name": "r²SCAN+rVV10", "program": "dft", "known_error": "On compounds of Pa to Cm in our tests, with or without rVV10, it missed over 50 measured formation enthalpies by 0.07 to 0.08 eV per atom and 147 volumes by 2.2% on average."}, "notes": ["The values with spin–orbit coupling rest on a further run, with no atom moved and the spins started along c. All the others leave it out. With Pa to Cm we haven't tested the coupling's effect on the formation energy against measurement, and it can differ much between functionals and between programs.", "The hull is built from a list of measured and predicted phases of these elements, in the same method. Most of those were relaxed by a learned potential and then loosely by DFT, which in a few left the potential's cell as it was.", "In our tests the cohesive energies of 22 transition metals missed by 0.4 eV per atom on average, and a compound carries its elements' errors in proportion.", "In our tests the cohesive energies of Th to Cm missed by up to 1 eV per atom.", "Without spin–orbit coupling, which lowers free atoms of Tl, Pb, Bi and Po, the cohesive energy is too high.", "The density takes Pu's mass number as 244.", "A label such as S1 counts that element's sites, in the structure's order.", "Our list of phases has no other structure of this formula, so none was compared.", "A partly filled 5f shell has several states in r²SCAN, and a calculation can end in one that is up to 0.1 eV per atom above the lowest, with another gap and another ranking of the magnetic orders.", "The moments on plutonium are the spins alone, without the orbital moment, which opposes the spin and is usually as large or larger. The real moments on plutonium, and their order, may be quite different, or they may vanish. With five 5f electrons plutonium's real moment is about 1 μB at most, and with six it is zero, so a larger spin here doesn't mean a larger real moment.", "Plutonium has no stable isotope, so this crystal is radioactive.", "r²SCAN+rVV10 can choose the wrong magnetic order, or give one to a crystal that really has none."], "structure": {"cell": {"a": 8.648, "b": 4.106, "c": 9.176, "beta": 103.83}, "sites": [["Tl", "2e", 0.1971, 0.25, 0.2166], ["Mn", "2e", 0.0778, 0.25, 0.6012], ["Pu", "2e", 0.6678, 0.25, 0.1487], ["S", "2e", 0.1185, 0.25, 0.8649], ["S", "2e", 0.5468, 0.25, 0.8429], ["S", "2e", 0.8074, 0.25, 0.466]], "relaxed_in": "r²SCAN+rVV10", "before_relaxation": {"source": "a calculated one from the Alexandria database", "space_group": "P2_1/m", "cell": {"a": 8.743, "b": 4.059, "c": 9.377, "beta": 105.7}, "sites": [["Tl", "2e", 0.2014, 0.25, 0.2202], ["Mn", "2e", 0.081, 0.25, 0.6117], ["Pu", "2e", 0.6714, 0.25, 0.1505], ["S", "2e", 0.1229, 0.25, 0.8701], ["S", "2e", 0.539, 0.25, 0.8514], ["S", "2e", 0.8052, 0.25, 0.4579]]}}, "values": {"formation_energy_eV_per_atom": -1.337, "energy_above_hull_meV_per_atom": 41, "cohesive_energy_eV_per_atom": 4.46, "band_gap_eV": 0.59, "gap_is_direct": false, "least_direct_gap_eV": 0.63, "density_g_per_cm3": 6.29, "volume_Å3_per_atom": 26.37, "magnetic_order": "antiferromagnetic", "kind_of_order_is_decided_in_this_method": true, "net_moment_μB_per_formula_unit": 0.0, "formation_energy_with_spin_orbit_eV_per_atom": -1.301, "band_gap_with_spin_orbit_eV": 0.56, "dimensions_of_bonding": 3, "is_polar": false, "nearest_neighbours_Å": {"Mn–S": 2.36, "Pu–S": 2.75, "Tl–S": 3.13}, "neighbours": {"Tl": "7 S at 3.13 to 3.57 Å", "Mn": "4 S (1 at 2.36, 1 at 2.37 and 2 at 2.42 Å) and 2 Mn at 2.88 Å [MnS₄ tetrahedron, angles 106 to 116°]", "Pu": "6 S (1 at 2.75, 4 at 2.78 and 1 at 2.87 Å) [PuS₆ octahedron, angles 85 to 95°]", "S1": "1 Mn at 2.36 Å, 2 Pu at 2.78 Å and 3 Tl (1 at 3.13 and 2 at 3.35 Å)", "S2": "3 Pu (1 at 2.75 and 2 at 2.78 Å) and 2 Tl at 3.16 Å", "S3": "3 Mn (1 at 2.37 and 2 at 2.42 Å), 1 Pu at 2.87 Å and 2 Tl at 3.57 Å"}, "shortest_distances_of_other_pairs_Å": {"Mn–Pu": 3.45, "Tl–Mn": 3.82}, "lowest_mixture_of_other_formulas": [{"formula": "TlPuS2", "space_group": "R-3m", "share_of_atoms": 0.667, "formation_energy_eV_per_atom": -1.515, "structure_is_from": "Alexandria"}, {"formula": "MnS", "space_group": "F-43m", "share_of_atoms": 0.333, "formation_energy_eV_per_atom": -1.103, "structure_is_from": "the Materials Project"}], "energy_above_that_mixture_meV_per_atom": 41}, "notes_on_the_results": {"notes": ["DFT reaches this structure both by itself and after a learned potential has taken the relaxation's first steps. No distortion of lower symmetry was looked for, except any that an order of spins or orbitals brings, so the crystal may be unstable against one.", "Through its 7 S, Tl shares faces with 2 Tl, edges with 2 Tl, 3 Mn and 4 Pu, and corners with 3 Mn and 6 Pu. Through its 4 S, Mn shares edges with 3 Tl, 2 Mn and 2 Pu, and corners with 3 Tl, 2 Mn (Mn–S–Mn 116°) and 1 Pu. Through its 6 S, Pu shares edges with 4 Tl, 2 Mn and 4 Pu, and corners with 6 Tl and 1 Mn.", "The formation energy is relative to hcp Tl, antiferromagnetic δ-Mn (lower in r²SCAN+rVV10 than its usual form), distorted δ-Pu (not its usual form, antiferromagnetic in r²SCAN+rVV10, unlike the real metal) and orthorhombic S₈.", "The MnS in the mixture lies 13 meV per atom below its usual form, which is in space group Fm-3m (COD 9008675).", "Its gap is called direct or indirect in the zone of the magnetic cell, which is twice as large as the crystal's primitive cell and folds its bands. r²SCAN puts the filled 5f levels of plutonium too high and the empty ones too low, so the real gap may be much wider than r²SCAN's.", "Spin–orbit coupling changes the gap by at most a third, and on average narrows the direct gaps by under a third of the least one, so the bands are taken not to be inverted by it."]}, "run_times": {"relaxation_and_ground_state": ["The learned potential PET-OMat, first guess at the structure, which DFT may not use (12 atoms): 9 s on 4 vCPUs (Intel Xeon).", "r²SCAN+rVV10 single point, 2 runs (12 atoms, 36 k-points, spin-polarised): 2.1 to 3.0 min each on 4 vCPUs (Intel Xeon).", "r²SCAN+rVV10 single point, 30 runs (spin-polarised): from 23 s (12 atoms, 72 k-points, light settings) to 2.3 min (24 atoms, 36 k-points, light settings) on 16 vCPUs, summing to 37 min.", "r²SCAN+rVV10 relaxation, 6 runs (spin-polarised): from 97 s (12 atoms, 120 k-points, 2 steps) to 15 min (12 atoms, 120 k-points, 15 steps) on 16 vCPUs, summing to 41 min.", "r²SCAN+rVV10 single point with band energies, 3 runs (24 atoms, spin-polarised): from 76 s (18 k-points, bands at 17 k-points) to 5.4 min (72 k-points, bands at 56 k-points) on 16 vCPUs, summing to 9.9 min.", "r²SCAN+rVV10+SOC single point with band energies, 2 runs (24 atoms, 18 k-points): 19 min (bands at 17 k-points) and 98 min (with a search for the band edges over many further k-points) on 16 vCPUs (Intel Xeon).", "Together these used 55 vCPU-hours."]}}